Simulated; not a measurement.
{"material": "amorphous Zn₀.₆Sc₀.₄O₁.₀₃N₀.₁₁ on GaN", "family": "amorphous insulators on GaN and silicon carbide", "design": {"channel": "GaN", "host": "Zn", "guest": "Sc", "share": 0.4, "nitrogen": 0.1}, "what": "one periodic stack of amorphous Zn₀.₆Sc₀.₄O₁.₀₃N₀.₁₁ and GaN(0001), with two interfaces", "formula": "Ga120Sc24Zn36H18N128O69", "method": "Quenched from the melt with the learned potential PET-MAD, and partly relaxed in r²SCAN with the channel's inner planes held. The barriers use this stack's line-up, HSE06 edges for the channel, and dielectric-dependent PBE0 edges for the vibrating glass. The channel is two mirrored halves, whose backs are capped with hydrogen and face each other across a gap.", "check_against_measurements": {"summary": "Barriers for holes were compared with 18 photoemission values from three groups, mostly of simple oxides on GaN. A change of insulator within one group's values was 0.63 eV off, against 1.03 eV for predicting no change, but among the metal oxides alone it was hardly better than predicting no change. Barriers for electrons failed the same check (1.6 eV off, no better than no change), and oxynitrides, the interface's own dipole and the other properties are unchecked.", "properties": {"barrier for holes": {"bar": "missed, with an error in a change of 0.63 eV, where 0.5 was allowed and predicting no change gives 1.03", "least_change_taken_as_resolved": "0.65 eV"}}, "failed": {"barrier for electrons": "an error in a change of 1.63 eV, against a bar of 0.50 and 1.60 for predicting no change"}}, "known_limit": "Against 12 measured cases on GaN and SiC, ten of this method's conduction edges were within about 0.8 eV, as often high as low. MgO's was about 3 eV too low, and that of an oxide of Al and Ti 1.5 eV too high. So a change in the barrier for electrons between insulators was no better than predicting none.", "caveats": ["By our own rule, a cell is partly crystallised if its cations' strongest Bragg peak is over half a perfect crystal's. Glassy ones have 0.15 to 0.4 of it, and some lie between.", "The hybrid's gaps of these glasses can miss those of real films by about 2 eV either way. Silica's is 9.9 eV against a measured 8.9 (Afanas'ev and Stesmans, 2000), and MgO's barriers on GaN are 2.3 eV for holes and 0.1 for electrons, against a measured 1.2 and 2.8 (Supardan and colleagues, 2019)."], "against_photoemission": "This very pair wasn't compared. In the check's ZnO on GaN, the barrier for holes is 0.71 eV below one group's measured value. Nitrogen moves the valence edge, and this design may miss by another amount.", "quench_ps": 14.4, "partly_crystallised": false, "strongest_bragg_peak_of_the_cations": 0.479, "barriers_ev": {"electrons": 0.212, "holes": 0.313}, "r2scan_gap_at_one_k_point_ev": 1.726, "largest_force_left_ev_angstrom": 0.072, "structure_from_learned_potential": {"lattice_angstrom": [[9.567, 5.524, 0.0], [-9.567, 5.524, 0.0], [0.0, 0.0, 46.659]], "sites_fractional": [["Ga", 0.0049, 0.5079, 0.6028], ["Ga", 0.1689, 0.838, 0.6008], ["Ga", 0.0028, 0.0067, 0.6025], ["Ga", 0.1705, 0.3397, 0.6017], ["Ga", 0.3383, 0.6696, 0.6026], ["Ga", 0.3365, 0.1729, 0.6004], ["Ga", 0.5024, 0.5051, 0.5992], ["Ga", 0.671, 0.8425, 0.6003], ["Ga", 0.5025, 0.0035, 0.6003], ["Ga", 0.6688, 0.3372, 0.6004], ["Ga", 0.8361, 0.6735, 0.6003], ["Ga", 0.838, 0.1736, 0.6016], ["N", 0.1705, 0.6714, 0.5882], ["N", 0.3359, 0.0051, 0.5877], ["N", 0.1697, 0.1726, 0.5877], ["N", 0.3348, 0.5032, 0.587], ["N", 0.5021, 0.8373, 0.5872], ["N", 0.5028, 0.3375, 0.5869], ["N", 0.6694, 0.6735, 0.5872], ["N", 0.8379, 0.0079, 0.5873], ["N", 0.6699, 0.1703, 0.5876], ["N", 0.8375, 0.5054, 0.5881], ["N", 0.0034, 0.8395, 0.5875], ["N", 0.0036, 0.3407, 0.5885], ["Ga", 0.1673, 0.667, 0.5462], ["Ga", 0.3335, 0.0005, 0.5456], ["Ga", 0.1667, 0.1674, 0.5459], ["Ga", 0.333, 0.5003, 0.5455], ["Ga", 0.4999, 0.8332, 0.5456], ["Ga", 0.5002, 0.3336, 0.5452], ["Ga", 0.6671, 0.6678, 0.5454], ["Ga", 0.8343, 0.0012, 0.5457], ["Ga", 0.6674, 0.1669, 0.5456], ["Ga", 0.8345, 0.5008, 0.5459], ["Ga", 0.0007, 0.8345, 0.5457], ["Ga", 0.0006, 0.3345, 0.5462], ["N", 0.0, 0.5, 0.532], ["N", 0.1667, 0.8333, 0.532], ["N", 0.0, 0.0, 0.532], ["N", 0.1667, 0.3333, 0.532], ["N", 0.3333, 0.6667, 0.532], ["N", 0.3333, 0.1667, 0.532], ["N", 0.5, 0.5, 0.532], ["N", 0.6667, 0.8333, 0.532], ["N", 0.5, 0.0, 0.532], ["N", 0.6667, 0.3333, 0.532], ["N", 0.8333, 0.6667, 0.532], ["N", 0.8333, 0.1667, 0.532], ["Ga", 0.0, 0.5, 0.49], ["Ga", 0.1667, 0.8333, 0.49], ["Ga", 0.0, 0.0, 0.49], ["Ga", 0.1667, 0.3333, 0.49], ["Ga", 0.3333, 0.6667, 0.49], ["Ga", 0.3333, 0.1667, 0.49], ["Ga", 0.5, 0.5, 0.49], ["Ga", 0.6667, 0.8333, 0.49], ["Ga", 0.5, 0.0, 0.49], ["Ga", 0.6667, 0.3333, 0.49], ["Ga", 0.8333, 0.6667, 0.49], ["Ga", 0.8333, 0.1667, 0.49], ["N", 0.1667, 0.6667, 0.4763], ["N", 0.3333, 1.0, 0.4763], ["N", 0.1667, 0.1667, 0.4763], ["N", 0.3333, 0.5, 0.4763], ["N", 0.5, 0.8333, 0.4763], ["N", 0.5, 0.3333, 0.4763], ["N", 0.6667, 0.6667, 0.4763], ["N", 0.8333, 1.0, 0.4763], ["N", 0.6667, 0.1667, 0.4763], ["N", 0.8333, 0.5, 0.4763], ["N", 0.0, 0.8333, 0.4763], ["N", 1.0, 0.3333, 0.4763], ["Ga", 0.1667, 0.6667, 0.4343], ["Ga", 0.3333, 1.0, 0.4343], ["Ga", 0.1667, 0.1667, 0.4343], ["Ga", 0.3333, 0.5, 0.4343], ["Ga", 0.5, 0.8333, 0.4343], ["Ga", 0.5, 0.3333, 0.4343], ["Ga", 0.6667, 0.6667, 0.4343], ["Ga", 0.8333, 1.0, 0.4343], ["Ga", 0.6667, 0.1667, 0.4343], ["Ga", 0.8333, 0.5, 0.4343], ["Ga", 0.0, 0.8333, 0.4343], ["Ga", 1.0, 0.3333, 0.4343], ["N", 0.0, 0.5, 0.4206], ["N", 0.1667, 0.8333, 0.4206], ["N", 0.0, 0.0, 0.4206], ["N", 0.1667, 0.3333, 0.4206], ["N", 0.3333, 0.6667, 0.4206], ["N", 0.3333, 0.1667, 0.4206], ["N", 0.5, 0.5, 0.4206], ["N", 0.6667, 0.8333, 0.4206], ["N", 0.5, 0.0, 0.4206], ["N", 0.6667, 0.3333, 0.4206], ["N", 0.8333, 0.6667, 0.4206], ["N", 0.8333, 0.1667, 0.4206], ["Ga", 0.0, 0.5, 0.3787], ["Ga", 0.1667, 0.8333, 0.3787], ["Ga", 0.0, 0.0, 0.3787], ["Ga", 0.1667, 0.3333, 0.3787], ["Ga", 0.3333, 0.6667, 0.3787], ["Ga", 0.3333, 0.1667, 0.3787], ["Ga", 0.5, 0.5, 0.3787], ["Ga", 0.6667, 0.8333, 0.3787], ["Ga", 0.5, 0.0, 0.3787], ["Ga", 0.6667, 0.3333, 0.3787], ["Ga", 0.8333, 0.6667, 0.3787], ["Ga", 0.8333, 0.1667, 0.3787], ["N", 0.1667, 0.6667, 0.365], ["N", 0.3333, 1.0, 0.365], ["N", 0.1667, 0.1667, 0.365], ["N", 0.3333, 0.5, 0.365], ["N", 0.5, 0.8333, 0.365], ["N", 0.5, 0.3333, 0.365], ["N", 0.6667, 0.6667, 0.365], ["N", 0.8333, 1.0, 0.365], ["N", 0.6667, 0.1667, 0.365], ["N", 0.8333, 0.5, 0.365], ["N", 0.0, 0.8333, 0.365], ["N", 1.0, 0.3333, 0.365], ["H", 0.3333, 1.0, 0.3431], ["H", 0.1667, 0.1667, 0.3431], ["H", 0.3333, 0.5, 0.3431], ["H", 0.5, 0.8333, 0.3431], ["H", 0.6667, 0.6667, 0.3431], ["H", 0.6667, 0.1667, 0.3431], ["H", 0.8333, 0.5, 0.3431], ["H", 0.0, 0.8333, 0.3431], ["H", 1.0, 0.3333, 0.3431], ["Ga", 0.9994, 0.498, 0.9983], ["Ga", 0.164, 0.8314, 0.0008], ["Ga", 0.9966, 0.9953, 0.0], ["Ga", 0.1648, 0.3308, 0.0004], ["Ga", 0.3335, 0.6659, 0.9999], ["Ga", 0.3309, 0.1615, 0.9996], ["Ga", 0.4982, 0.496, 0.0002], ["Ga", 0.6668, 0.8313, 0.0013], ["Ga", 0.4958, 0.9977, 0.0014], ["Ga", 0.6662, 0.3296, 0.9989], ["Ga", 0.8309, 0.6627, 0.9993], ["Ga", 0.8335, 0.1665, 0.0004], ["N", 0.1651, 0.6632, 0.0132], ["N", 0.3297, 0.996, 0.0149], ["N", 0.1633, 0.1635, 0.0139], ["N", 0.3325, 0.4982, 0.0134], ["N", 0.4994, 0.8313, 0.014], ["N", 0.5006, 0.3308, 0.0134], ["N", 0.6652, 0.663, 0.0138], ["N", 0.8323, 0.9993, 0.0139], ["N", 0.6656, 0.1649, 0.0137], ["N", 0.8327, 0.4969, 0.0126], ["N", 0.9954, 0.8287, 0.0138], ["N", 0.9996, 0.3338, 0.0136], ["Ga", 0.1663, 0.6659, 0.0553], ["Ga", 0.3328, 0.9998, 0.0561], ["Ga", 0.1665, 0.1662, 0.0555], ["Ga", 0.3334, 0.4998, 0.0555], ["Ga", 0.4998, 0.833, 0.0558], ["Ga", 0.5003, 0.3329, 0.0553], ["Ga", 0.6667, 0.6659, 0.0556], ["Ga", 0.8337, 0.0003, 0.0557], ["Ga", 0.6667, 0.1669, 0.0556], ["Ga", 0.8334, 0.4995, 0.055], ["Ga", 0.9993, 0.8328, 0.0556], ["Ga", 0.0002, 0.3339, 0.0555], ["N", 0.0, 0.5, 0.0694], ["N", 0.1667, 0.8333, 0.0694], ["N", 0.0, 0.0, 0.0694], ["N", 0.1667, 0.3333, 0.0694], ["N", 0.3333, 0.6667, 0.0694], ["N", 0.3333, 0.1667, 0.0694], ["N", 0.5, 0.5, 0.0694], ["N", 0.6667, 0.8333, 0.0694], ["N", 0.5, 0.0, 0.0694], ["N", 0.6667, 0.3333, 0.0694], ["N", 0.8333, 0.6667, 0.0694], ["N", 0.8333, 0.1667, 0.0694], ["Ga", 0.0, 0.5, 0.1113], ["Ga", 0.1667, 0.8333, 0.1113], ["Ga", 0.0, 0.0, 0.1113], ["Ga", 0.1667, 0.3333, 0.1113], ["Ga", 0.3333, 0.6667, 0.1113], ["Ga", 0.3333, 0.1667, 0.1113], ["Ga", 0.5, 0.5, 0.1113], ["Ga", 0.6667, 0.8333, 0.1113], ["Ga", 0.5, 0.0, 0.1113], ["Ga", 0.6667, 0.3333, 0.1113], ["Ga", 0.8333, 0.6667, 0.1113], ["Ga", 0.8333, 0.1667, 0.1113], ["N", 0.1667, 0.6667, 0.125], ["N", 0.3333, 1.0, 0.125], ["N", 0.1667, 0.1667, 0.125], ["N", 0.3333, 0.5, 0.125], ["N", 0.5, 0.8333, 0.125], ["N", 0.5, 0.3333, 0.125], ["N", 0.6667, 0.6667, 0.125], ["N", 0.8333, 1.0, 0.125], ["N", 0.6667, 0.1667, 0.125], ["N", 0.8333, 0.5, 0.125], ["N", 0.0, 0.8333, 0.125], ["N", 1.0, 0.3333, 0.125], ["Ga", 0.1667, 0.6667, 0.167], ["Ga", 0.3333, 1.0, 0.167], ["Ga", 0.1667, 0.1667, 0.167], ["Ga", 0.3333, 0.5, 0.167], ["Ga", 0.5, 0.8333, 0.167], ["Ga", 0.5, 0.3333, 0.167], ["Ga", 0.6667, 0.6667, 0.167], ["Ga", 0.8333, 1.0, 0.167], ["Ga", 0.6667, 0.1667, 0.167], ["Ga", 0.8333, 0.5, 0.167], ["Ga", 0.0, 0.8333, 0.167], ["Ga", 1.0, 0.3333, 0.167], ["N", 0.0, 0.5, 0.1807], ["N", 0.1667, 0.8333, 0.1807], ["N", 0.0, 0.0, 0.1807], ["N", 0.1667, 0.3333, 0.1807], ["N", 0.3333, 0.6667, 0.1807], ["N", 0.3333, 0.1667, 0.1807], ["N", 0.5, 0.5, 0.1807], ["N", 0.6667, 0.8333, 0.1807], ["N", 0.5, 0.0, 0.1807], ["N", 0.6667, 0.3333, 0.1807], ["N", 0.8333, 0.6667, 0.1807], ["N", 0.8333, 0.1667, 0.1807], ["Ga", 0.0, 0.5, 0.2227], ["Ga", 0.1667, 0.8333, 0.2227], ["Ga", 0.0, 0.0, 0.2227], ["Ga", 0.1667, 0.3333, 0.2227], ["Ga", 0.3333, 0.6667, 0.2227], ["Ga", 0.3333, 0.1667, 0.2227], ["Ga", 0.5, 0.5, 0.2227], ["Ga", 0.6667, 0.8333, 0.2227], ["Ga", 0.5, 0.0, 0.2227], ["Ga", 0.6667, 0.3333, 0.2227], ["Ga", 0.8333, 0.6667, 0.2227], ["Ga", 0.8333, 0.1667, 0.2227], ["N", 0.1667, 0.6667, 0.2364], ["N", 0.3333, 1.0, 0.2364], ["N", 0.1667, 0.1667, 0.2364], ["N", 0.3333, 0.5, 0.2364], ["N", 0.5, 0.8333, 0.2364], ["N", 0.5, 0.3333, 0.2364], ["N", 0.6667, 0.6667, 0.2364], ["N", 0.8333, 1.0, 0.2364], ["N", 0.6667, 0.1667, 0.2364], ["N", 0.8333, 0.5, 0.2364], ["N", 0.0, 0.8333, 0.2364], ["N", 1.0, 0.3333, 0.2364], ["H", 0.3333, 1.0, 0.2582], ["H", 0.1667, 0.1667, 0.2582], ["H", 0.3333, 0.5, 0.2582], ["H", 0.5, 0.8333, 0.2582], ["H", 0.6667, 0.6667, 0.2582], ["H", 0.6667, 0.1667, 0.2582], ["H", 0.8333, 0.5, 0.2582], ["H", 0.0, 0.8333, 0.2582], ["H", 1.0, 0.3333, 0.2582], ["Zn", 0.82, 0.2604, 0.8644], ["O", 0.1617, 0.3306, 0.9602], ["O", 0.8899, 0.4427, 0.7678], ["Zn", 0.3235, 0.9884, 0.9414], ["Zn", 0.8325, 0.3526, 0.6625], ["N", 0.0566, 0.058, 0.8087], ["O", 0.5781, 0.2605, 0.7433], ["Sc", 0.8416, 0.8479, 0.6647], ["O", 0.1785, 0.4882, 0.9103], ["Zn", 0.0342, 0.879, 0.8207], ["O", 0.3984, 0.8903, 0.8067], ["Zn", 0.8196, 0.0057, 0.9386], ["Sc", 0.9881, 0.0077, 0.8856], ["O", 0.338, 0.3215, 0.9123], ["O", 0.6679, 0.1931, 0.6875], ["O", 0.0098, 0.5187, 0.6439], ["Sc", 0.3054, 0.1428, 0.8843], ["O", 0.9883, 0.8151, 0.8595], ["O", 0.0893, 0.7882, 0.7915], ["Zn", 0.6597, 0.3553, 0.7082], ["O", 0.8761, 0.9363, 0.7479], ["Sc", 0.5464, 0.0746, 0.7243], ["Sc", 0.1802, 0.5276, 0.6688], ["Zn", 0.4198, 0.7654, 0.7751], ["O", 0.6808, 0.8607, 0.6403], ["O", 0.2318, 0.7162, 0.6939], ["Zn", 0.1266, 0.7748, 0.8806], ["O", 0.5038, 0.505, 0.6392], ["Sc", 0.0055, 0.179, 0.6662], ["Zn", 0.9795, 0.1368, 0.8357], ["O", 0.6555, 0.6994, 0.6885], ["O", 0.3137, 0.361, 0.8036], ["Zn", 0.1688, 0.67, 0.9413], ["N", 0.3273, 0.1554, 0.96], ["O", 0.8443, 0.1869, 0.6422], ["O", 0.4446, 0.34, 0.8549], ["Sc", 0.4911, 0.3116, 0.938], ["Zn", 0.6143, 0.6503, 0.7723], ["Sc", 0.8319, 0.4883, 0.9303], ["Zn", 0.996, 0.6816, 0.6615], ["Sc", 0.9995, 0.3271, 0.9323], ["O", 0.1544, 0.8236, 0.9613], ["O", 0.6, 0.4807, 0.7922], ["O", 0.4726, 0.1585, 0.9084], ["Zn", 0.7149, 0.439, 0.7666], ["Sc", 0.7165, 0.9204, 0.7246], ["O", 0.5023, 0.0038, 0.6408], ["Sc", 0.1506, 0.4629, 0.8677], ["Zn", 0.9979, 0.0812, 0.7734], ["O", 0.5264, 0.7179, 0.7412], ["Sc", 0.3444, 0.3467, 0.6633], ["N", 0.6558, 0.4862, 0.9056], ["N", 0.6293, 0.189, 0.8558], ["O", 0.1824, 0.1996, 0.6926], ["O", 0.3737, 0.1354, 0.7943], ["Zn", 0.2072, 0.8739, 0.7076], ["Sc", 0.6613, 0.8533, 0.8802], ["Zn", 0.4744, 0.0669, 0.8305], ["Sc", 0.1763, 0.3369, 0.7202], ["O", 0.8034, 0.8136, 0.9062], ["O", 0.8305, 0.9967, 0.8608], ["O", 0.9915, 0.1487, 0.9152], ["O", 0.8148, 0.5015, 0.6875], ["Zn", 0.6709, 0.5046, 0.6575], ["N", 0.3456, 0.6668, 0.6427], ["Zn", 0.661, 0.142, 0.9415], ["O", 0.273, 0.8178, 0.9112], ["Sc", 0.5174, 0.5425, 0.7155], ["O", 0.1751, 0.3474, 0.6423], ["O", 0.8208, 0.6532, 0.9589], ["Zn", 0.1939, 0.4145, 0.7865], ["Zn", 0.3355, 0.828, 0.6556], ["O", 0.8341, 0.0107, 0.6882], ["Sc", 0.4924, 0.5158, 0.825], ["O", 0.3392, 0.6709, 0.9596], ["O", 0.4898, 0.994, 0.9619], ["Zn", 0.3616, 0.724, 0.8941], ["Zn", 0.4289, 0.3101, 0.7745], ["Sc", 0.4688, 0.4882, 0.8854], ["O", 0.5115, 0.3851, 0.6893], ["O", 0.2227, 0.5983, 0.7891], ["O", 0.9999, 0.4974, 0.9575], ["O", 0.1736, 0.8442, 0.6415], ["O", 0.5051, 0.6843, 0.8021], ["O", 0.4874, 0.8408, 0.8627], ["Zn", 0.569, 0.0566, 0.8875], ["Zn", 0.519, 0.6833, 0.6567], ["O", 0.1871, 0.6555, 0.858], ["Zn", 0.0498, 0.6027, 0.784], ["O", 0.3597, 0.3555, 0.7398], ["O", 0.8614, 0.3479, 0.9061], ["O", 0.6631, 0.3353, 0.6398], ["O", 0.671, 0.3245, 0.958], ["Sc", 0.1603, 0.1564, 0.9406], ["O", 0.499, 0.4956, 0.9598], ["O", 0.9625, 0.668, 0.9088], ["Zn", 0.8701, 0.2695, 0.7547], ["O", 0.3877, 0.89, 0.7469], ["O", 0.3754, 0.0582, 0.6952], ["O", 0.5553, 0.9156, 0.699], ["O", 0.3393, 0.1793, 0.6412], ["O", 0.697, 0.5815, 0.7402], ["O", 0.7247, 0.0903, 0.743], ["O", 0.9908, 0.3125, 0.8456], ["Sc", 0.2795, 0.9414, 0.7776], ["O", 0.9869, 0.9847, 0.9601], ["O", 0.3298, 0.4998, 0.6948], ["O", 0.346, 0.5327, 0.8533], ["O", 0.8318, 0.6793, 0.6403], ["O", 0.4938, 0.6558, 0.9106], ["O", 0.0557, 0.277, 0.7587], ["O", 0.3, 0.038, 0.8493], ["O", 0.0409, 0.3494, 0.693], ["Sc", 0.6732, 0.025, 0.6649], ["Zn", 0.3276, 0.1774, 0.7193], ["Zn", 0.5004, 0.1675, 0.6607], ["Sc", 0.8106, 0.6708, 0.8802], ["Sc", 0.66, 0.6635, 0.9382], ["Zn", 0.9992, 0.8232, 0.9399], ["O", 0.1466, 0.161, 0.8633], ["N", 0.645, 0.9794, 0.9146], ["Sc", 0.3602, 0.722, 0.8317], ["Zn", 0.8416, 0.6582, 0.7123], ["Zn", 0.6063, 0.3283, 0.8767], ["Zn", 0.3932, 0.7544, 0.7167], ["Zn", 0.014, 0.9242, 0.7274], ["Zn", 0.5094, 0.841, 0.9429], ["O", 0.8394, 0.1764, 0.9607], ["O", 0.1438, 0.0047, 0.9104], ["O", 0.6359, 0.6425, 0.8583], ["N", 0.9997, 0.8156, 0.6934], ["Sc", 0.2613, 0.1772, 0.8254], ["N", 0.0023, 0.0144, 0.6427], ["Zn", 0.3246, 0.4978, 0.9403], ["O", 0.2019, 0.9999, 0.7414], ["O", 0.6705, 0.8252, 0.9614], ["Zn", 0.1638, 0.0085, 0.656]]}, "structure_after_r2scan": {"lattice_angstrom": [[9.567, 5.524, 0.0], [-9.567, 5.524, 0.0], [0.0, 0.0, 46.659]], "sites_fractional": [["Ga", 0.0047, 0.5064, 0.603], ["Ga", 0.1685, 0.8364, 0.601], ["Ga", 0.0023, 0.0052, 0.6026], ["Ga", 0.1705, 0.3383, 0.6019], ["Ga", 0.338, 0.668, 0.6026], ["Ga", 0.3363, 0.1715, 0.6007], ["Ga", 0.502, 0.5036, 0.5995], ["Ga", 0.6708, 0.8412, 0.6004], ["Ga", 0.5022, 0.0019, 0.6005], ["Ga", 0.6684, 0.3357, 0.6006], ["Ga", 0.8357, 0.672, 0.6005], ["Ga", 0.8377, 0.1723, 0.6017], ["N", 0.1701, 0.67, 0.5882], ["N", 0.3357, 0.0038, 0.5878], ["N", 0.1697, 0.1716, 0.5878], ["N", 0.3348, 0.5017, 0.587], ["N", 0.5021, 0.8363, 0.5872], ["N", 0.5027, 0.3363, 0.587], ["N", 0.6691, 0.6722, 0.5873], ["N", 0.8376, 0.007, 0.5874], ["N", 0.6698, 0.1692, 0.5877], ["N", 0.8373, 0.504, 0.5882], ["N", 0.003, 0.838, 0.5876], ["N", 0.0036, 0.3396, 0.5886], ["Ga", 0.1671, 0.6668, 0.5462], ["Ga", 0.3335, 0.0004, 0.5457], ["Ga", 0.1667, 0.1674, 0.546], ["Ga", 0.3329, 0.5002, 0.5456], ["Ga", 0.4999, 0.8332, 0.5457], ["Ga", 0.5001, 0.3335, 0.5454], ["Ga", 0.6671, 0.6677, 0.5455], ["Ga", 0.8343, 0.0012, 0.5458], ["Ga", 0.6673, 0.1667, 0.5458], ["Ga", 0.8345, 0.5007, 0.546], ["Ga", 0.0006, 0.8344, 0.5458], ["Ga", 0.0007, 0.3345, 0.5463], ["N", 0.0, 0.5, 0.532], ["N", 0.1667, 0.8333, 0.532], ["N", 0.0, 0.0, 0.532], ["N", 0.1667, 0.3333, 0.532], ["N", 0.3333, 0.6667, 0.532], ["N", 0.3333, 0.1667, 0.532], ["N", 0.5, 0.5, 0.532], ["N", 0.6667, 0.8333, 0.532], ["N", 0.5, 0.0, 0.532], ["N", 0.6667, 0.3333, 0.532], ["N", 0.8333, 0.6667, 0.532], ["N", 0.8333, 0.1667, 0.532], ["Ga", 0.0, 0.5, 0.49], ["Ga", 0.1667, 0.8333, 0.49], ["Ga", 0.0, 0.0, 0.49], ["Ga", 0.1667, 0.3333, 0.49], ["Ga", 0.3333, 0.6667, 0.49], ["Ga", 0.3333, 0.1667, 0.49], ["Ga", 0.5, 0.5, 0.49], ["Ga", 0.6667, 0.8333, 0.49], ["Ga", 0.5, 0.0, 0.49], ["Ga", 0.6667, 0.3333, 0.49], ["Ga", 0.8333, 0.6667, 0.49], ["Ga", 0.8333, 0.1667, 0.49], ["N", 0.1667, 0.6667, 0.4763], ["N", 0.3333, 1.0, 0.4763], ["N", 0.1667, 0.1667, 0.4763], ["N", 0.3333, 0.5, 0.4763], ["N", 0.5, 0.8333, 0.4763], ["N", 0.5, 0.3333, 0.4763], ["N", 0.6667, 0.6667, 0.4763], ["N", 0.8333, 1.0, 0.4763], ["N", 0.6667, 0.1667, 0.4763], ["N", 0.8333, 0.5, 0.4763], ["N", 0.0, 0.8333, 0.4763], ["N", 1.0, 0.3333, 0.4763], ["Ga", 0.1667, 0.6667, 0.4343], ["Ga", 0.3333, 1.0, 0.4343], ["Ga", 0.1667, 0.1667, 0.4343], ["Ga", 0.3333, 0.5, 0.4343], ["Ga", 0.5, 0.8333, 0.4343], ["Ga", 0.5, 0.3333, 0.4343], ["Ga", 0.6667, 0.6667, 0.4343], ["Ga", 0.8333, 1.0, 0.4343], ["Ga", 0.6667, 0.1667, 0.4343], ["Ga", 0.8333, 0.5, 0.4343], ["Ga", 0.0, 0.8333, 0.4343], ["Ga", 1.0, 0.3333, 0.4343], ["N", 0.0, 0.5, 0.4206], ["N", 0.1667, 0.8333, 0.4206], ["N", 0.0, 0.0, 0.4206], ["N", 0.1667, 0.3333, 0.4206], ["N", 0.3333, 0.6667, 0.4206], ["N", 0.3333, 0.1667, 0.4206], ["N", 0.5, 0.5, 0.4206], ["N", 0.6667, 0.8333, 0.4206], ["N", 0.5, 0.0, 0.4206], ["N", 0.6667, 0.3333, 0.4206], ["N", 0.8333, 0.6667, 0.4206], ["N", 0.8333, 0.1667, 0.4206], ["Ga", 0.0, 0.5, 0.3787], ["Ga", 0.1667, 0.8333, 0.3787], ["Ga", 0.0, 0.0, 0.3787], ["Ga", 0.1667, 0.3333, 0.3787], ["Ga", 0.3333, 0.6667, 0.3787], ["Ga", 0.3333, 0.1667, 0.3787], ["Ga", 0.5, 0.5, 0.3787], ["Ga", 0.6667, 0.8333, 0.3787], ["Ga", 0.5, 0.0, 0.3787], ["Ga", 0.6667, 0.3333, 0.3787], ["Ga", 0.8333, 0.6667, 0.3787], ["Ga", 0.8333, 0.1667, 0.3787], ["N", 0.1667, 0.6667, 0.365], ["N", 0.3333, 1.0, 0.365], ["N", 0.1667, 0.1667, 0.365], ["N", 0.3333, 0.5, 0.365], ["N", 0.5, 0.8333, 0.365], ["N", 0.5, 0.3333, 0.365], ["N", 0.6667, 0.6667, 0.365], ["N", 0.8333, 1.0, 0.365], ["N", 0.6667, 0.1667, 0.365], ["N", 0.8333, 0.5, 0.365], ["N", 0.0, 0.8333, 0.365], ["N", 1.0, 0.3333, 0.365], ["H", 0.3333, 1.0, 0.3431], ["H", 0.1667, 0.1667, 0.3431], ["H", 0.3333, 0.5, 0.3431], ["H", 0.5, 0.8333, 0.3431], ["H", 0.6667, 0.6667, 0.3431], ["H", 0.6667, 0.1667, 0.3431], ["H", 0.8333, 0.5, 0.3431], ["H", 0.0, 0.8333, 0.3431], ["H", 1.0, 0.3333, 0.3431], ["Ga", 0.9981, 0.4965, 0.9984], ["Ga", 0.1627, 0.83, 0.0008], ["Ga", 0.9949, 0.9936, 1.0], ["Ga", 0.1635, 0.3294, 0.0004], ["Ga", 0.3324, 0.6647, 0.9999], ["Ga", 0.3293, 0.1596, 0.9996], ["Ga", 0.497, 0.4944, 0.0002], ["Ga", 0.6655, 0.8297, 0.0012], ["Ga", 0.4948, 0.9964, 0.0013], ["Ga", 0.665, 0.328, 0.9989], ["Ga", 0.8298, 0.6611, 0.9993], ["Ga", 0.8321, 0.1649, 0.0004], ["N", 0.164, 0.6619, 0.0132], ["N", 0.3287, 0.9945, 0.0149], ["N", 0.1619, 0.1622, 0.0138], ["N", 0.3315, 0.4969, 0.0133], ["N", 0.4985, 0.83, 0.014], ["N", 0.4994, 0.3294, 0.0134], ["N", 0.6642, 0.6615, 0.0138], ["N", 0.831, 0.9978, 0.0139], ["N", 0.6646, 0.1636, 0.0137], ["N", 0.8317, 0.4955, 0.0127], ["N", 0.9944, 0.8275, 0.0138], ["N", 0.9984, 0.3324, 0.0136], ["Ga", 0.1661, 0.6658, 0.0552], ["Ga", 0.3327, 0.9996, 0.056], ["Ga", 0.1662, 0.1661, 0.0554], ["Ga", 0.3332, 0.4997, 0.0554], ["Ga", 0.4997, 0.833, 0.0557], ["Ga", 0.5002, 0.3327, 0.0552], ["Ga", 0.6666, 0.6658, 0.0555], ["Ga", 0.8335, 0.0001, 0.0556], ["Ga", 0.6665, 0.1667, 0.0555], ["Ga", 0.8333, 0.4994, 0.0549], ["Ga", 0.9991, 0.8326, 0.0555], ["Ga", 0.0, 0.3338, 0.0554], ["N", 0.0, 0.5, 0.0694], ["N", 0.1667, 0.8333, 0.0694], ["N", 0.0, 0.0, 0.0694], ["N", 0.1667, 0.3333, 0.0694], ["N", 0.3333, 0.6667, 0.0694], ["N", 0.3333, 0.1667, 0.0694], ["N", 0.5, 0.5, 0.0694], ["N", 0.6667, 0.8333, 0.0694], ["N", 0.5, 0.0, 0.0694], ["N", 0.6667, 0.3333, 0.0694], ["N", 0.8333, 0.6667, 0.0694], ["N", 0.8333, 0.1667, 0.0694], ["Ga", 0.0, 0.5, 0.1113], ["Ga", 0.1667, 0.8333, 0.1113], ["Ga", 0.0, 0.0, 0.1113], ["Ga", 0.1667, 0.3333, 0.1113], ["Ga", 0.3333, 0.6667, 0.1113], ["Ga", 0.3333, 0.1667, 0.1113], ["Ga", 0.5, 0.5, 0.1113], ["Ga", 0.6667, 0.8333, 0.1113], ["Ga", 0.5, 0.0, 0.1113], ["Ga", 0.6667, 0.3333, 0.1113], ["Ga", 0.8333, 0.6667, 0.1113], ["Ga", 0.8333, 0.1667, 0.1113], ["N", 0.1667, 0.6667, 0.125], ["N", 0.3333, 1.0, 0.125], ["N", 0.1667, 0.1667, 0.125], ["N", 0.3333, 0.5, 0.125], ["N", 0.5, 0.8333, 0.125], ["N", 0.5, 0.3333, 0.125], ["N", 0.6667, 0.6667, 0.125], ["N", 0.8333, 1.0, 0.125], ["N", 0.6667, 0.1667, 0.125], ["N", 0.8333, 0.5, 0.125], ["N", 0.0, 0.8333, 0.125], ["N", 1.0, 0.3333, 0.125], ["Ga", 0.1667, 0.6667, 0.167], ["Ga", 0.3333, 1.0, 0.167], ["Ga", 0.1667, 0.1667, 0.167], ["Ga", 0.3333, 0.5, 0.167], ["Ga", 0.5, 0.8333, 0.167], ["Ga", 0.5, 0.3333, 0.167], ["Ga", 0.6667, 0.6667, 0.167], ["Ga", 0.8333, 1.0, 0.167], ["Ga", 0.6667, 0.1667, 0.167], ["Ga", 0.8333, 0.5, 0.167], ["Ga", 0.0, 0.8333, 0.167], ["Ga", 1.0, 0.3333, 0.167], ["N", 0.0, 0.5, 0.1807], ["N", 0.1667, 0.8333, 0.1807], ["N", 0.0, 0.0, 0.1807], ["N", 0.1667, 0.3333, 0.1807], ["N", 0.3333, 0.6667, 0.1807], ["N", 0.3333, 0.1667, 0.1807], ["N", 0.5, 0.5, 0.1807], ["N", 0.6667, 0.8333, 0.1807], ["N", 0.5, 0.0, 0.1807], ["N", 0.6667, 0.3333, 0.1807], ["N", 0.8333, 0.6667, 0.1807], ["N", 0.8333, 0.1667, 0.1807], ["Ga", 0.0, 0.5, 0.2227], ["Ga", 0.1667, 0.8333, 0.2227], ["Ga", 0.0, 0.0, 0.2227], ["Ga", 0.1667, 0.3333, 0.2227], ["Ga", 0.3333, 0.6667, 0.2227], ["Ga", 0.3333, 0.1667, 0.2227], ["Ga", 0.5, 0.5, 0.2227], ["Ga", 0.6667, 0.8333, 0.2227], ["Ga", 0.5, 0.0, 0.2227], ["Ga", 0.6667, 0.3333, 0.2227], ["Ga", 0.8333, 0.6667, 0.2227], ["Ga", 0.8333, 0.1667, 0.2227], ["N", 0.1667, 0.6667, 0.2364], ["N", 0.3333, 1.0, 0.2364], ["N", 0.1667, 0.1667, 0.2364], ["N", 0.3333, 0.5, 0.2364], ["N", 0.5, 0.8333, 0.2364], ["N", 0.5, 0.3333, 0.2364], ["N", 0.6667, 0.6667, 0.2364], ["N", 0.8333, 1.0, 0.2364], ["N", 0.6667, 0.1667, 0.2364], ["N", 0.8333, 0.5, 0.2364], ["N", 0.0, 0.8333, 0.2364], ["N", 1.0, 0.3333, 0.2364], ["H", 0.3333, 1.0, 0.2582], ["H", 0.1667, 0.1667, 0.2582], ["H", 0.3333, 0.5, 0.2582], ["H", 0.5, 0.8333, 0.2582], ["H", 0.6667, 0.6667, 0.2582], ["H", 0.6667, 0.1667, 0.2582], ["H", 0.8333, 0.5, 0.2582], ["H", 0.0, 0.8333, 0.2582], ["H", 1.0, 0.3333, 0.2582], ["Zn", 0.8135, 0.2501, 0.8639], ["O", 0.1592, 0.3271, 0.9603], ["O", 0.8869, 0.4373, 0.7682], ["Zn", 0.3203, 0.983, 0.9411], ["Zn", 0.8321, 0.35, 0.6627], ["N", 0.0527, 0.0495, 0.8088], ["O", 0.5758, 0.2554, 0.7433], ["Sc", 0.841, 0.8447, 0.6648], ["O", 0.1764, 0.4827, 0.9101], ["Zn", 0.0309, 0.8713, 0.821], ["O", 0.3955, 0.8838, 0.8069], ["Zn", 0.8154, 0.0008, 0.9384], ["Sc", 0.9826, 0.001, 0.8857], ["O", 0.3329, 0.3122, 0.9125], ["O", 0.669, 0.19, 0.6877], ["O", 0.0097, 0.5157, 0.6442], ["Sc", 0.3009, 0.1352, 0.8844], ["O", 0.983, 0.8064, 0.8597], ["O", 0.0875, 0.782, 0.7916], ["Zn", 0.6597, 0.3509, 0.7083], ["O", 0.8779, 0.936, 0.7475], ["Sc", 0.5463, 0.0702, 0.7247], ["Sc", 0.1804, 0.5246, 0.6689], ["Zn", 0.4264, 0.7671, 0.7758], ["O", 0.6805, 0.8586, 0.6404], ["O", 0.2324, 0.7129, 0.6941], ["Zn", 0.1209, 0.7659, 0.8807], ["O", 0.5027, 0.5018, 0.6393], ["Sc", 0.0046, 0.1758, 0.6664], ["Zn", 0.973, 0.1266, 0.8352], ["O", 0.6541, 0.6936, 0.6881], ["O", 0.3106, 0.354, 0.8037], ["Zn", 0.1649, 0.6657, 0.9416], ["N", 0.3227, 0.1497, 0.9601], ["O", 0.8446, 0.1849, 0.6423], ["O", 0.4382, 0.3316, 0.8553], ["Sc", 0.4877, 0.3058, 0.9383], ["Zn", 0.608, 0.6402, 0.7726], ["Sc", 0.828, 0.4824, 0.9305], ["Zn", 0.9946, 0.6783, 0.6617], ["Sc", 0.9956, 0.3215, 0.9324], ["O", 0.151, 0.8196, 0.9614], ["O", 0.596, 0.4735, 0.7926], ["O", 0.4674, 0.1502, 0.9085], ["Zn", 0.7114, 0.4328, 0.767], ["Sc", 0.7165, 0.9163, 0.7248], ["O", 0.5024, 0.0011, 0.6409], ["Sc", 0.1441, 0.4524, 0.8676], ["Zn", 0.998, 0.0794, 0.7735], ["O", 0.5266, 0.7138, 0.7412], ["Sc", 0.3438, 0.3433, 0.6634], ["N", 0.6498, 0.4787, 0.906], ["N", 0.624, 0.1822, 0.8557], ["O", 0.1819, 0.1954, 0.6927], ["O", 0.3718, 0.1289, 0.7948], ["Zn", 0.2064, 0.8704, 0.7071], ["Sc", 0.6548, 0.8443, 0.88], ["Zn", 0.4691, 0.0633, 0.83], ["Sc", 0.1766, 0.3335, 0.7203], ["O", 0.7974, 0.8056, 0.9061], ["O", 0.8253, 0.9871, 0.8606], ["O", 0.9885, 0.1442, 0.9151], ["O", 0.8141, 0.4987, 0.6878], ["Zn", 0.67, 0.5022, 0.658], ["N", 0.3454, 0.6646, 0.6427], ["Zn", 0.6584, 0.1376, 0.9409], ["O", 0.2675, 0.8094, 0.9111], ["Sc", 0.5177, 0.5387, 0.7156], ["O", 0.175, 0.3451, 0.6424], ["O", 0.8177, 0.6496, 0.959], ["Zn", 0.1931, 0.4108, 0.7871], ["Zn", 0.3352, 0.8255, 0.6558], ["O", 0.8335, 0.0072, 0.6881], ["Sc", 0.4885, 0.5096, 0.8257], ["O", 0.336, 0.6674, 0.9597], ["O", 0.4876, 0.9908, 0.9619], ["Zn", 0.3525, 0.7111, 0.8945], ["Zn", 0.4241, 0.3025, 0.7749], ["Sc", 0.4631, 0.4793, 0.8859], ["O", 0.5106, 0.3803, 0.6895], ["O", 0.2209, 0.5934, 0.7901], ["O", 0.9969, 0.4932, 0.9576], ["O", 0.1725, 0.8407, 0.6416], ["O", 0.5028, 0.678, 0.8023], ["O", 0.4785, 0.829, 0.8633], ["Zn", 0.5633, 0.0469, 0.8871], ["Zn", 0.5179, 0.6807, 0.6568], ["O", 0.1789, 0.6446, 0.8581], ["Zn", 0.0481, 0.5963, 0.7845], ["O", 0.3601, 0.3519, 0.7398], ["O", 0.8567, 0.3404, 0.9067], ["O", 0.6627, 0.3329, 0.6401], ["O", 0.6676, 0.3206, 0.9582], ["Sc", 0.1574, 0.1531, 0.9405], ["O", 0.4958, 0.49, 0.9598], ["O", 0.9564, 0.662, 0.909], ["Zn", 0.8698, 0.2663, 0.7545], ["O", 0.391, 0.8867, 0.7474], ["O", 0.3763, 0.0548, 0.6952], ["O", 0.5556, 0.9119, 0.699], ["O", 0.339, 0.1766, 0.6414], ["O", 0.6958, 0.5774, 0.7405], ["O", 0.7243, 0.0868, 0.7429], ["O", 0.9844, 0.3018, 0.8457], ["Sc", 0.2777, 0.9348, 0.7779], ["O", 0.9829, 0.9813, 0.9602], ["O", 0.3291, 0.4946, 0.6947], ["O", 0.3399, 0.5241, 0.8533], ["O", 0.8313, 0.6765, 0.6404], ["O", 0.4883, 0.6469, 0.911], ["O", 0.056, 0.2754, 0.7586], ["O", 0.2931, 0.0293, 0.8492], ["O", 0.0412, 0.3465, 0.6932], ["Sc", 0.6734, 0.0223, 0.6651], ["Zn", 0.3292, 0.1742, 0.7195], ["Zn", 0.4998, 0.1639, 0.6609], ["Sc", 0.8047, 0.6625, 0.8802], ["Sc", 0.6573, 0.6596, 0.9383], ["Zn", 0.9966, 0.8203, 0.9397], ["O", 0.1417, 0.1536, 0.8636], ["N", 0.6418, 0.9731, 0.9145], ["Sc", 0.351, 0.7126, 0.8318], ["Zn", 0.8442, 0.6549, 0.7133], ["Zn", 0.6028, 0.3213, 0.8769], ["Zn", 0.3931, 0.7522, 0.7171], ["Zn", 0.0161, 0.9225, 0.7277], ["Zn", 0.5054, 0.8374, 0.9428], ["O", 0.8365, 0.1726, 0.9607], ["O", 0.1383, 0.997, 0.9106], ["O", 0.6292, 0.6346, 0.8589], ["N", 0.9996, 0.8119, 0.6937], ["Sc", 0.2558, 0.1704, 0.8259], ["N", 0.0023, 0.0117, 0.6427], ["Zn", 0.3222, 0.4948, 0.9404], ["O", 0.2044, 0.9947, 0.7412], ["O", 0.6659, 0.8197, 0.9614], ["Zn", 0.1637, 0.0056, 0.6564]]}, "definitions": "The barrier for holes is the channel's valence edge less the insulator's, and that for electrons is the insulator's conduction edge less the channel's. By our own rule, the glass's valence edge passes over one filled level for every 20 anions, which in oxides usually puts it 0.2 to 0.7 eV under the highest, and with nitrogen can put it further. Its conduction edge passes over up to as many empty levels that are spread over fewer than ten atoms.", "run_times": ["r²SCAN and HSE06 on the channel's crystal (4 atoms): 11 s on 16 vCPUs (Intel Xeon).", "melt, quench and vibrations of the glass with PET-MAD, 6 runs (124 atoms): 908 to 1,030 s each on 4 vCPUs (Intel Xeon).", "r²SCAN relaxation of the glass in the DFT code, 6 runs (124 atoms): 237 to 978 s each on 16 vCPUs (Intel Xeon).", "levels of the glass in the DFT code, once with HSE06 and twice with dielectric-dependent PBE0, 6 runs (124 atoms): 455 to 862 s each on 16 vCPUs (AMD EPYC, Intel Xeon).", "melt and quench of the insulator on the channel with PET-MAD, 10 runs (305 atoms): 1,320 to 2,034 s each on 16 vCPUs (AMD EPYC).", "r²SCAN relaxation of the stack in the DFT code, 10 runs (395 atoms): 341 to 749 s each on 16 vCPUs (AMD EPYC, Intel Xeon)."]}